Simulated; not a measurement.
{"formula": "Hf2TiSe6", "space_group": "C2/m", "property": "a calculation that gave no result", "of": {"calculation": "the electrons' response", "settings": {"functional": "hse06"}}, "method": {"name": "the electrons' response in HSE06, for the crystal as relaxed in r²SCAN+rVV10", "program": "dft"}, "notes": ["The remaining notes are on the crystal's structure and ground state.", "With spin–orbit coupling a gap in r²SCAN+rVV10 is usually too narrow, so it needn't be nearer the real one than the gap without."], "caution": "The crystal's structure or ground state is in some doubt; see the notes after the results.", "structure": {"cell": {"a": 16.48, "b": 3.692, "c": 7.654, "beta": 105.94}, "sites": [["Hf", "4i", 0.3354, 0, 0.669], ["Ti", "2a", 0, 0, 0], ["Se", "4i", 0.1621, 0, 0.0808], ["Se", "4i", 0.1664, 0, 0.5824], ["Se", "4i", 0.5021, 0, 0.7652]], "relaxed_in": "r²SCAN+rVV10", "starting_structure": "a calculated one from the Alexandria database"}, "ground_state": {"method": "r²SCAN+rVV10", "program": "dft", "energy_above_hull_meV_per_atom": 21, "magnetic_order": "none"}, "notes_on_the_results": {"notes": ["The hybrid's run starts from a semilocal one with whole bands filled, and that did not reach self-consistency, as can happen where it has no gap.", "The remaining notes are on the crystal's structure and ground state.", "In r²SCAN+rVV10, a gap as narrow as this crystal's is often half the real one, or less."]}, "run_times": {"this_calculation": ["HSE06 single point (9 atoms, 36 k-points): 40 s on 16 vCPUs (Intel Xeon).", "HSE06 DFPT permittivity and Born charges with their ground state, with its SCF unconverged, 2 runs (9 atoms, 36 k-points): 14 to 26 s each on 16 vCPUs (AMD EPYC).", "Together these used 21 vCPU-minutes."]}}